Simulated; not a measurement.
{"formula": "Sr2PtAmO6", "space_group": "P2_1/c", "property": "electric field gradients and quadrupole couplings", "method": {"name": "r²SCAN", "program": "dft", "known_error": "In our tests on 74 crystals, none a known magnet or with a U, 83 quadrupole couplings lay typically 10% from the measured ones, but small ones can be far off, and in four salts with nearly degenerate d orbitals Fe's Mössbauer splittings were mostly 1.6 to 3 times too large."}, "notes": ["The gradients are for atoms at rest. Vzz is the tensor's principal value of largest size. A coupling is the size of eQVzz/h, for the isotope's tabulated quadrupole moment Q (Stone, IAEA, INDC(NDS)-0833, 2021). A site's number counts its element's sites in the structure's order.", "Spin–orbit coupling is left out, which can move the gradients at and beside Pt and Am. In our tests it moved some heavy elements' by next to nothing, and Bi's in Bi₂Se₃ by over half.", "The gradients are those of the magnetic state, whose order, uneven filling of the orbitals or slight distortion can give a site a gradient or an asymmetry that the structure's symmetry forbids. Where it makes a site's atoms differ, the largest is given. An NQR line leaves out the hyperfine field of that order, which would split it.", "The remaining notes are on the crystal's structure and ground state.", "Nearly all the compounds of Am from which the hull is built are copies of like elements' compounds, so a missing competing phase is likelier than usual.", "A partly filled 5f shell has several states in r²SCAN, and a calculation can end in one that is up to 0.1 eV per atom above the lowest, with another gap and another ranking of the magnetic orders. In our tests against measurement, r²SCAN bound trivalent americium too weakly, by about 0.8 eV for each Am atom, and tetravalent by 0.4. So it can make americium divalent where it really isn't.", "The ground state's moments on americium are the spins alone, without the orbital moments that spin–orbit coupling brings. In trivalent americium, the usual kind, the orbital moment cancels the spin, so americium may really have no moment.", "r²SCAN puts the filled 5f levels of americium too high and the empty ones too low, so the real gap may be much wider than r²SCAN's, as it was by 1.5 to 2 eV in our tests of three dioxides.", "r²SCAN can choose the wrong magnetic order, or give one to a crystal that really has none."], "structure": {"cell": {"a": 5.827, "b": 5.88, "c": 9.933, "beta": 124.95}, "sites": [["Sr", "4e", 0.2373, 0.038, 0.7476], ["Pt", "2a", 0, 0, 0], ["Am", "2d", 0.5, 0, 0.5], ["O", "4e", 0.1596, 0.2229, 0.4582], ["O", "4e", 0.2311, 0.7052, 0.459], ["O", "4e", 0.3208, 0.0215, 0.2394]], "relaxed_in": "r²SCAN", "starting_structure": "a guess, made by putting other elements into another crystal's structure, with its cell estimated from like compounds, by learned potentials and a fit to DFT's volumes"}, "values": {"sites": {"Sr": {"Vzz_1e21_V_per_m2": -4.51, "asymmetry": 0.4, "isotope": "87Sr", "quadrupole_coupling_size_MHz": 33.3, "highest_NQR_line_MHz": 5.47}, "Pt": {"Vzz_1e21_V_per_m2": null}, "Am": {"Vzz_1e21_V_per_m2": null}, "O1": {"Vzz_1e21_V_per_m2": 11.0, "asymmetry": 0.03, "Vzz_axis": "towards a neighbouring Pt", "isotope": "17O", "quadrupole_coupling_size_MHz": 6.8, "highest_NQR_line_MHz": 2.04}, "O2": {"Vzz_1e21_V_per_m2": 10.2, "asymmetry": 0.26, "Vzz_axis": "towards a neighbouring Pt", "isotope": "17O", "quadrupole_coupling_size_MHz": 6.32, "highest_NQR_line_MHz": 1.87}, "O3": {"Vzz_1e21_V_per_m2": 10.7, "asymmetry": 0.13, "Vzz_axis": "towards a neighbouring Pt", "isotope": "17O", "quadrupole_coupling_size_MHz": 6.6, "highest_NQR_line_MHz": 1.97}}}, "ground_state": {"method": "r²SCAN", "program": "dft", "energy_above_hull_meV_per_atom": 0, "magnetic_order": "ferromagnetic"}, "notes_on_the_results": {"notes": ["In 10²¹ V/m², Vzz comes out as −7.97 (asymmetry 0.53) at Pt. That isn't given as a value, since it's what is left of large parts that cancel, on which our codes have disagreed.", "In 10²¹ V/m², Vzz comes out as −12.1 (asymmetry 0.76) at Am. That isn't given as a value, since the f shell may be partly filled, and this calculation can't be relied on for which of its orbitals are filled.", "By Löwdin's projections, O1's p orbital along the axis of Vzz holds 1.46 electrons, and the two across it 1.72 each on average; O2's p orbital along the axis of Vzz holds 1.48 electrons, and the two across it 1.72 each on average; O3's p orbital along the axis of Vzz holds 1.46 electrons, and the two across it 1.71 each on average. These counts move charge from anions to cations, so they compare only between sites with like neighbours, and to about 0.03 electron. In our tests such counts followed large changes of a gradient, but not always those of about 10%."]}, "run_times": {"this_property": ["r²SCAN single point with electric field gradients (20 atoms, 150 k-points, spin-polarised): 99 s on 16 vCPUs (Intel Xeon).", "r²SCAN single point (20 atoms, 150 k-points, spin-polarised): 1.7 min on 16 vCPUs (Intel Xeon).", "Together these used 54 vCPU-minutes."]}}